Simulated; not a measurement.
{"material": "amorphous B₆₃H₁₈N₁₂C₇ at 1.759 g/cm³", "family": "covalent amorphous films", "design": {"base": "B", "second": "H", "second_percent": 18, "third": "N", "third_percent": 12, "fourth": "C", "fourth_percent": 7, "packing": 69}, "nominal_atomic_percent": {"B": 63.0, "C": 7.0, "H": 18.0, "N": 12.0}, "method": "One cell of this glass, which learned potentials quenched from the melt and DFT then relaxed. One cell's values scatter about the glass's. Springs hindered gas molecules from forming while it was hot, and where there is Si they also hinder any O from bonding to C or H. The density is an input. So fast a quench leaves far more dangling bonds than a real film has, and the composition may really crystallise or unmix. VASP then calculated the cells in r²SCAN+rVV10 at one k-point, without spin. A cell counts as relaxed if no force is over 0.15 eV/Å. A learned potential proposes how the ions follow a strain or a field, and directions in which it slides are pinned. That can leave one cell's modulus a fifth too high. The moduli are Voigt's averages, an upper bound. Neighbours are counted within 0.4 Å of the sum of their covalent radii but not across four-membered rings, and their means are over the atoms other than hydrogen. The mean bond length averages each kind of bond's median, and leaves out bonds to hydrogen. The formation energy is from the elements' crystals and molecules, whose runs had their own cutoff and k-meshes, with no correction. The electrons' responses are plain r²SCAN's. The spectrum is of independent electrons on a finer mesh, with the empty bands raised by HSE06's shift. The index is at 633 nm, from ε∞ in a finite field, with that spectrum's dispersion. A defect's absorption can pull a cell's index below √ε∞.", "check_against_measurements": {"summary": "Against measurements on deposited films, at their measured densities, this method's mean error, and its root-mean-square error in a change, were: Young's modulus 15% high and 31% (9 cases, and 4 with no value); index 31% high and 76% (10 cases, and 7 with no value); dielectric constant κ 4% low and 23% (13 cases, and 1 with no value). Over amorphous materials of all sorts, they were 1% high and 2% for 50 bond lengths, and 1% high and 13% for 53 coordination numbers. The index did no better than predicting no change. No formation energy or thermal conductivity was compared.", "properties": {"Young's modulus": {"bar": "missed, with an error in a change of 31%, against a bar of 22% and 143% for predicting no change", "least_change_taken_as_resolved": "37%"}, "dielectric constant κ": {"bar": "missed, with an error in a change of 23%, against a bar of 15% and 40% for predicting no change", "least_change_taken_as_resolved": "27%"}, "mean bond length": {"bar": "missed, with an error in a change of 2.7% among films, against a bar of 2% and 22% for predicting no change", "least_change_taken_as_resolved": "4%"}, "mean coordination number": {"bar": "missed, with an error in a change of 13% (15% among films), against a bar of 10% and 69% for predicting no change", "least_change_taken_as_resolved": "17%"}}, "failed": {"refractive index": "an error in a change of 76%, against a bar of 3.5% and 18% for predicting no change"}}, "atoms_in_the_cell": {"B": 72, "C": 8, "H": 20, "N": 14}, "density_g_per_cm3": 1.759, "youngs_modulus_gpa": 182.783, "mean_coordination": 4.628, "mean_bond_length_angstrom": 1.697, "formation_energy_ev_per_atom": -0.161, "pressure_gpa": -2.44, "bulk_modulus_gpa": 101.492, "shear_modulus_gpa": 76.17, "failures": [], "structure_from_the_learned_potential": {"cubic_cell_side_angstrom": 10.098, "positions_angstrom": {"B": [[0.986, 9.155, 4.265], [9.818, 9.56, 6.824], [1.302, 4.564, 9.655], [2.841, 7.066, 3.62], [1.182, 3.469, 6.929], [6.534, 9.414, 5.837], [1.71, 3.366, 5.263], [1.13, 8.247, 8.811], [6.349, 2.321, 0.047], [1.367, 4.825, 3.032], [8.603, 5.864, 9.985], [8.354, 0.173, 7.467], [3.596, 8.379, 8.583], [3.136, 4.67, 3.09], [1.709, 8.789, 0.278], [6.396, 7.238, 0.145], [2.672, 8.749, 3.806], [8.125, 5.056, 7.081], [0.552, 8.462, 5.834], [9.233, 9.957, 9.905], [0.957, 7.18, 0.118], [0.638, 4.75, 7.993], [10.087, 3.138, 5.686], [2.013, 7.583, 6.429], [9.502, 1.068, 6.387], [9.479, 1.595, 4.773], [0.62, 2.619, 4.137], [7.685, 3.366, 6.858], [9.03, 8.791, 1.228], [4.68, 6.116, 1.527], [9.82, 5.412, 6.547], [3.677, 2.237, 3.41], [0.95, 1.665, 9.163], [0.413, 9.743, 1.115], [4.593, 8.708, 0.887], [1.261, 7.869, 3.075], [9.519, 4.373, 9.353], [9.654, 9.045, 8.494], [4.862, 3.558, 1.662], [0.633, 6.652, 5.706], [2.193, 9.051, 5.504], [2.271, 1.94, 4.324], [2.286, 4.807, 4.621], [2.041, 2.313, 7.978], [6.366, 4.792, 0.126], [8.256, 1.048, 9.141], [1.209, 6.324, 3.997], [5.214, 1.073, 1.859], [9.44, 2.575, 8.99], [0.767, 10.03, 9.479], [4.655, 8.224, 6.341], [2.436, 6.323, 5.243], [3.373, 7.79, 5.266], [2.116, 0.367, 4.783], [6.271, 8.795, 8.128], [8.751, 4.211, 5.721], [6.441, 9.907, 0.163], [8.552, 1.97, 7.646], [9.384, 7.187, 0.605], [0.78, 0.89, 3.737], [0.402, 3.193, 0.194], [9.379, 5.746, 8.189], [0.005, 7.635, 4.347], [7.894, 3.576, 8.542], [0.59, 8.082, 1.536], [2.24, 4.061, 8.229], [8.489, 8.439, 9.688], [9.672, 7.286, 8.992], [0.286, 2.106, 7.537], [2.27, 5.64, 1.759], [2.065, 2.952, 9.642], [5.215, 0.556, 4.385]], "C": [[3.342, 9.0, 0.008], [0.066, 2.99, 1.722], [1.653, 5.797, 0.429], [6.485, 6.387, 3.893], [0.327, 0.728, 2.247], [0.548, 3.551, 2.858], [2.34, 7.714, 7.957], [9.58, 1.696, 1.776]], "H": [[8.757, 1.475, 1.113], [8.34, 4.442, 4.627], [8.452, 1.72, 4.186], [8.226, 9.014, 2.08], [6.016, 7.32, 3.577], [6.597, 3.091, 6.449], [3.37, 10.091, 9.942], [3.237, 4.652, 7.969], [5.728, 5.635, 4.119], [8.966, 7.601, 4.006], [2.968, 2.739, 0.277], [7.085, 6.551, 4.784], [7.152, 6.037, 3.105], [3.267, 9.592, 3.212], [7.211, 5.812, 6.891], [4.512, 0.513, 5.36], [2.542, 6.693, 8.342], [2.892, 1.599, 7.548], [7.34, 0.224, 4.058], [5.756, 8.371, 5.662]], "N": [[3.918, 3.492, 2.741], [7.1, 6.015, 10.004], [5.49, 9.859, 1.226], [3.537, 6.093, 2.519], [6.893, 1.048, 9.734], [4.873, 8.394, 7.749], [5.43, 2.319, 1.152], [4.726, 1.203, 3.213], [6.876, 8.546, 9.539], [5.199, 7.337, 0.939], [6.821, 3.565, 9.594], [5.238, 4.835, 1.076], [7.072, 9.49, 7.13], [6.519, 10.071, 4.59]]}}, "structure_relaxed_by_dft": {"cubic_cell_side_angstrom": 10.098, "positions_angstrom": {"B": [[1.062, 9.172, 4.182], [9.867, 9.638, 6.747], [1.237, 4.524, 9.679], [2.813, 7.027, 3.594], [1.255, 3.392, 7.005], [6.622, 9.38, 5.817], [1.842, 3.376, 5.415], [1.126, 8.233, 8.764], [6.312, 2.29, 10.053], [1.087, 5.034, 2.877], [8.565, 5.763, 0.054], [8.417, 0.095, 7.479], [3.615, 8.366, 8.56], [3.395, 4.622, 3.294], [1.709, 8.783, 0.244], [6.378, 7.2, 0.134], [2.721, 8.709, 3.726], [8.105, 5.054, 7.098], [0.577, 8.503, 5.766], [9.204, 9.917, 9.86], [0.932, 7.169, 0.069], [0.616, 4.672, 8.002], [0.157, 3.518, 5.663], [2.021, 7.608, 6.386], [9.523, 1.144, 6.449], [8.758, 2.417, 5.573], [0.946, 3.079, 4.11], [7.623, 3.355, 6.791], [9.006, 8.773, 1.181], [4.674, 6.056, 1.474], [9.882, 5.341, 6.46], [3.717, 2.167, 3.426], [0.917, 1.645, 9.225], [0.378, 9.736, 1.084], [4.573, 8.673, 0.872], [1.277, 7.858, 3.03], [9.431, 4.363, 9.409], [9.655, 9.012, 8.439], [4.87, 3.504, 1.618], [0.642, 6.666, 5.659], [2.24, 9.074, 5.444], [2.252, 1.927, 4.342], [2.576, 4.729, 4.746], [2.054, 2.263, 8.058], [6.339, 4.746, 0.071], [8.251, 1.055, 9.147], [1.174, 6.353, 3.954], [5.22, 1.032, 1.809], [9.366, 2.524, 9.037], [0.751, 10.002, 9.464], [4.684, 8.148, 6.312], [2.411, 6.315, 5.225], [3.397, 7.783, 5.222], [2.164, 0.569, 5.19], [6.294, 8.741, 8.107], [8.697, 4.211, 5.639], [6.427, 9.874, 0.114], [8.541, 1.976, 7.606], [9.355, 7.163, 0.565], [1.144, 0.735, 3.553], [0.336, 3.13, 0.2], [9.414, 5.738, 8.086], [0.019, 7.681, 4.304], [7.924, 3.618, 8.484], [0.599, 8.078, 1.501], [2.231, 4.052, 8.304], [8.496, 8.383, 9.637], [9.693, 7.254, 8.921], [0.315, 2.074, 7.641], [2.268, 5.685, 1.717], [2.025, 2.921, 9.702], [5.251, 0.46, 4.331]], "C": [[3.34, 8.977, 10.078], [0.018, 2.953, 1.729], [1.63, 5.781, 0.404], [6.475, 6.428, 3.891], [0.375, 0.734, 2.247], [0.54, 3.667, 2.785], [2.354, 7.733, 7.914], [9.526, 1.686, 1.872]], "H": [[8.702, 1.399, 1.227], [8.279, 4.583, 4.59], [8.082, 2.107, 4.635], [8.183, 8.994, 2.023], [5.963, 7.339, 3.576], [6.463, 3.209, 6.535], [3.402, 10.07, 9.9], [3.239, 4.639, 8.06], [5.754, 5.665, 4.199], [8.986, 7.648, 3.939], [2.908, 2.729, 0.374], [7.129, 6.637, 4.736], [7.094, 6.056, 3.072], [3.362, 9.465, 3.078], [7.181, 5.801, 6.925], [4.55, 0.401, 5.309], [2.544, 6.701, 8.288], [2.933, 1.562, 7.657], [7.371, 0.07, 3.961], [5.809, 8.31, 5.691]], "N": [[3.982, 3.446, 2.759], [7.089, 5.972, 10.028], [5.486, 9.815, 1.184], [3.52, 5.98, 2.499], [6.858, 1.014, 9.658], [4.892, 8.373, 7.728], [5.418, 2.276, 1.095], [4.747, 1.139, 3.184], [6.871, 8.489, 9.51], [5.166, 7.296, 0.917], [6.786, 3.543, 9.497], [5.213, 4.782, 1.023], [7.127, 9.422, 7.119], [6.566, 10.009, 4.555]]}}, "run_times": ["melt and quenches on learned NEPs in LAMMPS, and an anneal on PET-MAD-S 1.6, 6 runs (112 to 116 atoms): 3,487 to 6,749 s each on 4 vCPUs (AMD EPYC, Intel Xeon).", "r²SCAN+rVV10 relaxation in VASP, 5 runs (112 to 116 atoms): 681 to 1,850 s each on 16 vCPUs (AMD EPYC).", "r²SCAN response to a field in VASP, 3 runs (112 to 116 atoms): 1,116 to 2,007 s each on 16 vCPUs (AMD EPYC, Intel Xeon).", "r²SCAN+rVV10 force constants in VASP, 3 runs (112 to 116 atoms): 587 to 889 s each on 16 vCPUs (AMD EPYC, Intel Xeon).", "r²SCAN+rVV10 elastic constants in VASP, 4 runs (112 to 116 atoms): 803 to 1,708 s each on 16 vCPUs (AMD EPYC, Intel Xeon).", "HSE06 levels in VASP, 3 runs (112 to 116 atoms): 67 to 84 s each on 16 vCPUs (AMD EPYC).", "r²SCAN optical spectrum in VASP, 3 runs (112 to 116 atoms): 347 to 467 s each on 16 vCPUs (AMD EPYC).", "r²SCAN response to a field in VASP (again, by damped steps, as the Born charges had missed their sum rule) (112 atoms): 3,229 s on 16 vCPUs (Intel Xeon)."]}